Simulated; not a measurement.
{"subject": "InP with Ga on 6.25% of the In sites (1.2×10²¹ cm⁻³)", "series": ["Dopants on 6.25% of the In sites of InP (1.2×10²¹ cm⁻³)", "Ga on In in InP"], "host": {"name": "InP", "space_group": "F-43m", "conventional_vectors_ang": {"a": [5.886, 0.0, 0.0], "b": [0.0, 5.886, 0.0], "c": [0.0, 0.0, 5.886]}, "about": "Its lattice was relaxed beforehand in our DFT code, with r²SCAN+rVV10.", "conduction_edge_at": "Γ", "valence_edge_at": "Γ"}, "cell": {"about": "One neutral dopant in a periodic cell with the undoped lattice, so the dopants form an ordered array, all of them substitutional, with no pairs, clusters or compensating defects. It doesn't show whether so much can be dissolved, or how much of it would be active in a real sample. In particular, one neutral dopant can't form a negative DX centre by taking another's electron.", "formula": "In15P16Ga", "nearest_dopants_apart_ang": 10.2, "vectors_ang": [[-5.886, 5.886, 5.886], [5.886, -5.886, 5.886], [5.886, 5.886, -5.886]]}, "structure": {"method": "r²SCAN in VASP 6.6.1 (our patched build), on a k-mesh of 3×3×3, through Γ, with our own optimiser. PBEsol first relaxed 6 starts with no symmetry in a cell of 64 atoms: the dopant on its site, with its neighbours moved out or in, with a bond broken in either of two ways, and shaken. r²SCAN then relaxed the lowest few there, each with the symmetry that it nearly had, and the best once more with no symmetry and a bond stretched. The lowest, and up to three others that might be lower at this concentration, were then relaxed in this cell. A form with less symmetry is taken only if it's lower by about 0.03 eV. In r²SCAN, a dopant whose valence differs from the replaced atom's began with a moment, and unless one is given lost it, or was lower without it. A hybrid's own relaxation, which wasn't run, might trap a carrier that this leaves free.", "site": "In site, beside 4 P", "point_group": "-43m", "keeps_the_site's_symmetry": true, "dopant's_move_ang": 0.0, "bonds_ang": ["P 2.404", "P 2.404", "P 2.404", "P 2.404"], "the_replaced_atom's_bonds_ang": ["P 2.549", "P 2.549", "P 2.549", "P 2.549"], "atoms_near_the_dopant_ang": ["Ga 0.000 0.000 0.000", "P 1.388 -1.388 -1.388", "P -1.388 1.388 -1.388", "P -1.388 -1.388 1.388", "P 1.388 1.388 1.388", "In 0.005 -2.915 2.915", "In 0.005 2.915 -2.915", "In -2.915 0.005 2.915", "In -2.915 2.915 0.005", "In -0.005 -2.915 -2.915", "In 2.915 0.005 -2.915", "In 2.915 -2.915 0.005", "In -2.915 -0.005 -2.915", "In -2.915 -2.915 -0.005", "In 2.915 2.915 -0.005", "In 2.915 -0.005 2.915", "In -0.005 2.915 2.915"]}, "lattice_strain": {"method": "r²SCAN in VASP 6.6.1 (our patched build): the doped cell's stress, less the undoped cell's and corrected for the plane waves' cutoff and the forces left on its atoms, over the host's stiffness. This is the strain that would free the cell, to first order, averaged over the dopant's orientations. It includes the free carriers' own effect. The bands below are at the undoped lattice, and the gap's further change is the undoped host's under this strain, in r²SCAN.", "known_error": "Against measured lattices, for 17 dopants in Si, Ge, diamond, GaAs, GaSb and two oxides, the median error in the strain over the dopants' density was 0.25 Å³, or 9%, with every sign right, which passed our check. In those oxides, Nb's in SrTiO₃ was 1% too large, and Sn's in In₂O₃ 37% too small. It has no layered host.", "mean_linear_strain_percent": -0.479, "linear_strain_over_the_dopants'_density_ang3": -3.91, "gap's_further_change_eV": 0.084}, "bands": {"method": "Each method is a self-consistent run in VASP 6.6.1 (our patched build) on the structure above, with a Gaussian smearing of 0.08 eV and no spin–orbit coupling. Our own script unfolds its orbitals by projecting them on the host's Bloch states. A doped cell's band edge is where most of the weight of the host's edge state has gone, so the dopant's own states may lie in the gap beyond it. Where the dopant splits degenerate states, an edge or valley is the mean of those that fold onto one k-point of the cell. Changes are from the same cell with no dopant, and an edge's own shift is against the mean potential at the cores of the host's atoms beyond the dopant's neighbours. A share on an atom is that of the weight within all the atoms' spheres. Carriers count as free where over half of their orbital (or 35%, if that gives a whole number of them) lies on the host's few states nearest the edge, or nearly all on its nearest dozen, and the edge itself holds some. Two filled orbitals that share one such state evenly count as one. The plane waves reach 430 eV, with the PAW files Ga_d_GW, In_d_GW and P_GW. The array folds host states near the conduction edge onto each other, and the dopant's self-consistent potential mixes them. The scattering potential is the root-mean-square matrix element between those that first become nearly level, about 0.81 eV from the edge and 1.07 Å⁻¹ apart, times the cell's volume. Where a second band is nearly level at the same wavevector, the mean includes the element with it too, which may be zero by symmetry. In the Born approximation the rate of scattering between them goes as its square. It isn't a mobility, and says nothing of scattering between other states. It's left out where the dopant mixes them strongly with further levels.", "known_error": "For 11 isovalent dopants in tetrahedral hosts and In₂O₃, HSE06's change of gap, with the lattice free, always had the measured sign, and a median error of 0.02 eV, or 18% (15 to 34% in the meta-GGAs). It missed our check on the differences between one host's dopants. In our tests on F in ZnO and Al in Si, a cutoff of 620 eV with finer grids moved the meta-GGAs' change of gap, Fermi level and mass by at most 1%. For Al in 54 atoms of Si, a finer k-mesh moved HSE06's by 3%, 1% and under 1%. The array's shape matters. For 147 dopants in two shapes of cell, scaled to one concentration, r²SCAN's change of gap differed by a median of 0.012 eV (28% of it), and for one in ten by over 0.04 eV, or more than its own size. ", "HSE06, a screened hybrid": {"k_mesh": "2×2×2, shifted off Γ", "spin": "It was run without spin.", "outcome": "It gives no free carriers.", "undoped_gap_eV": 1.393, "gap_change_eV": -0.037, "conduction_edge": {"shift_eV": -0.052, "weight_kept_percent": 99, "on_the_dopant_percent": 3.4}, "valence_edge": {"shift_eV": -0.015, "weight_kept_percent": 99, "on_the_dopant_percent": 1.1}, "gap_between_the_cell's_filled_and_empty_bands_at_the_k_points_run_eV": 1.356, "conduction_band_at_the_level_that_one_electron_for_each_dopant_would_reach": {"slope_over_the_undoped_band's": 1.0, "at_each_pair_of_k_points": [0.96, 1.0, 1.0, 1.0], "with_only_the_seven_nearest_put_down_to_the_array": 1.0, "with_the_array's_own_slowing": 0.98, "weight_kept_percent": 96, "on_the_dopant_percent": 4.9, "mostly_in_its_shell": "s", "on_the_replaced_atom_when_undoped_percent": 3.5}, "scattering_potential_for_electrons_eV_ang3": 28.0}, "r²SCAN, a meta-GGA": {"k_mesh": "6×6×6, shifted off Γ", "spin": "It was run without spin.", "outcome": "It gives no free carriers.", "gap_change_eV": -0.04, "conduction_edge": {"shift_eV": -0.055, "weight_kept_percent": 99, "on_the_dopant_percent": 3.4}, "valence_edge": {"shift_eV": -0.015, "weight_kept_percent": 99, "on_the_dopant_percent": 1.1}, "gap_between_the_cell's_filled_and_empty_bands_at_the_k_points_run_eV": 1.043, "conduction_band_at_the_level_that_one_electron_for_each_dopant_would_reach": {"slope_over_the_undoped_band's": 1.0, "at_each_pair_of_k_points": [0.95, 1.0, 1.0, 1.0], "with_only_the_seven_nearest_put_down_to_the_array": 0.99, "with_the_array's_own_slowing": 0.97, "weight_kept_percent": 95, "on_the_dopant_percent": 5.0, "mostly_in_its_shell": "s", "on_the_replaced_atom_when_undoped_percent": 3.7}, "scattering_potential_for_electrons_eV_ang3": 30.0}, "TASK, a meta-GGA made for band gaps": {"k_mesh": "6×6×6, shifted off Γ", "spin": "It was run without spin.", "outcome": "It gives no free carriers.", "gap_change_eV": -0.048, "conduction_edge": {"shift_eV": -0.064, "weight_kept_percent": 99, "on_the_dopant_percent": 4.2}, "valence_edge": {"shift_eV": -0.016, "weight_kept_percent": 99, "on_the_dopant_percent": 1.1}, "gap_between_the_cell's_filled_and_empty_bands_at_the_k_points_run_eV": 1.788, "conduction_band_at_the_level_that_one_electron_for_each_dopant_would_reach": {"slope_over_the_undoped_band's": 1.0, "at_each_pair_of_k_points": [0.95, 1.0, 1.0, 1.0], "with_only_the_seven_nearest_put_down_to_the_array": 0.99, "with_the_array's_own_slowing": 0.98, "weight_kept_percent": 95, "on_the_dopant_percent": 5.7, "mostly_in_its_shell": "s", "on_the_replaced_atom_when_undoped_percent": 3.3}, "scattering_potential_for_electrons_eV_ang3": 24.0}, "LAK, a meta-GGA made for gaps and bonding": {"k_mesh": "6×6×6, shifted off Γ", "spin": "It was run without spin.", "outcome": "It gives no free carriers.", "gap_change_eV": -0.047, "conduction_edge": {"shift_eV": -0.061, "weight_kept_percent": 99, "on_the_dopant_percent": 3.7}, "valence_edge": {"shift_eV": -0.013, "weight_kept_percent": 99, "on_the_dopant_percent": 1.1}, "gap_between_the_cell's_filled_and_empty_bands_at_the_k_points_run_eV": 1.558, "conduction_band_at_the_level_that_one_electron_for_each_dopant_would_reach": {"slope_over_the_undoped_band's": 1.0, "at_each_pair_of_k_points": [0.94, 1.01, 1.01, 1.0], "with_only_the_seven_nearest_put_down_to_the_array": 0.99, "with_the_array's_own_slowing": 0.96, "weight_kept_percent": 93, "on_the_dopant_percent": 6.0, "mostly_in_its_shell": "s", "on_the_replaced_atom_when_undoped_percent": 3.7}, "scattering_potential_for_electrons_eV_ang3": 33.0}, "agreement": "The methods agree on the number of free carriers. At the undoped lattice the gap narrows in HSE06, r²SCAN, TASK and LAK."}, "run_times": ["PBEsol relaxation of a doped cell in VASP, 6 runs (64 atoms): 128 to 302 s each on 16 vCPUs (AMD EPYC, Intel Xeon).", "r²SCAN relaxation of a doped cell in VASP, 2 runs (64 atoms): 649 to 2,593 s each on 32 vCPUs (AMD EPYC).", "r²SCAN relaxation of a doped cell in VASP (32 atoms): 492 s on 16 vCPUs (AMD EPYC).", "r²SCAN stress of the doped cell in VASP (32 atoms): 907 s on 16 vCPUs (Intel Xeon).", "r²SCAN stress of the undoped cell in VASP (32 atoms): 1,008 s on 16 vCPUs (AMD EPYC).", "r²SCAN bands of the doped cell in VASP (32 atoms): 818 s on 16 vCPUs (AMD EPYC).", "r²SCAN bands of the undoped cell in VASP (32 atoms): 422 s on 32 vCPUs (AMD EPYC).", "TASK bands of the doped cell in VASP (32 atoms): 760 s on 16 vCPUs (AMD EPYC).", "TASK bands of the undoped cell in VASP (32 atoms): 654 s on 32 vCPUs (AMD EPYC).", "LAK bands of the doped cell in VASP (32 atoms): 771 s on 16 vCPUs (AMD EPYC).", "LAK bands of the undoped cell in VASP (32 atoms): 659 s on 32 vCPUs (AMD EPYC).", "HSE06 bands of the doped cell in VASP (32 atoms): 1,453 s on 32 vCPUs (Intel Xeon).", "HSE06 bands of the undoped cell in VASP (32 atoms): 1,386 s on 32 vCPUs (Intel Xeon)."]}